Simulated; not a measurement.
{"formula": "C12H15ClN4O8", "space_group": "P-1", "property": "electric field gradients and quadrupole couplings", "method": {"name": "r²SCAN+rVV10", "program": "dft", "known_error": "In our tests on 74 crystals, 83 quadrupole couplings of various elements lay typically 10% from the measured ones, and within 25% four times in five, though small ones can be far off."}, "notes": ["The gradients are for atoms at rest. Vzz is the tensor's principal value of largest size. A coupling is the size of eQVzz/h, for the isotope's tabulated quadrupole moment Q (Stone, IAEA, INDC(NDS)-0833, 2021). A site's number counts its element's sites in the structure's order.", "Our tests had no ²H, and no ¹⁴N in a molecule. Where water or a CH₃, NH₃ or NH₄ group turns, a measured coupling is an average, and can be far smaller.", "The remaining notes are on the crystal's structure and ground state.", "In a crystal of molecules, the gap in r²SCAN+rVV10 was typically 35 to 45% narrower than by G₀W₀ in our tests."], "caution": "Some of these results are doubtful; see the notes after them.", "structure": {"cell": {"a": 8.071, "b": 9.003, "c": 9.904, "alpha": 94.71, "beta": 94.71, "gamma": 89.18}, "sites": [["C", "2i", 0.0718, 0.3804, 0.2665], ["C", "2i", 0.099, 0.5761, 0.6936], ["C", "2i", 0.1303, 0.859, 0.2073], ["C", "2i", 0.1698, 0.9093, 0.3507], ["C", "2i", 0.2229, 0.9416, 0.1169], ["C", "2i", 0.2321, 0.498, 0.9121], ["C", "2i", 0.2867, 0.0166, 0.3944], ["C", "2i", 0.317, 0.3682, 0.9786], ["C", "2i", 0.3286, 0.3936, 0.6977], ["C", "2i", 0.3398, 0.047, 0.1614], ["C", "2i", 0.3714, 0.0842, 0.3002], ["C", "2i", 0.4095, 0.2689, 0.7733], ["H", "2i", 0.0812, 0.3721, 0.1574], ["H", "2i", 0.1019, 0.2725, 0.3042], ["H", "2i", 0.097, 0.5434, 0.5851], ["H", "2i", 0.0939, 0.3639, 0.7647], ["H", "2i", 0.1235, 0.5363, 0.9642], ["H", "2i", 0.1797, 0.6726, 0.7156], ["H", "2i", 0.2288, 0.2762, 0.9783], ["H", "2i", 0.2877, 0.3547, 0.5938], ["H", "2i", 0.3089, 0.049, 0.5017], ["H", "2i", 0.3172, 0.5912, 0.913], ["H", "2i", 0.3253, 0.1736, 0.7697], ["H", "2i", 0.3608, 0.4048, 0.0829], ["H", "2i", 0.4064, 0.1012, 0.0891], ["H", "2i", 0.412, 0.4875, 0.6972], ["H", "2i", 0.4781, 0.7664, 0.2745], ["O", "2i", 0.0348, 0.7557, 0.1652], ["O", "2i", 0.0363, 0.2319, 0.5739], ["O", "2i", 0.0623, 0.8537, 0.9239], ["O", "2i", 0.1323, 0.887, 0.5759], ["O", "2i", 0.2893, 0.969, 0.8989], ["O", "2i", 0.4585, 0.3177, 0.9111], ["O", "2i", 0.4531, 0.732, 0.7429], ["O", "2i", 0.4801, 0.7696, 0.5322], ["N", "2i", 0.0842, 0.8505, 0.4567], ["N", "2i", 0.1788, 0.4513, 0.7665], ["N", "2i", 0.1899, 0.9186, 0.9706], ["N", "2i", 0.4872, 0.201, 0.3449], ["Cl", "2i", 0.2326, 0.5065, 0.3413]], "relaxed_in": "r²SCAN+rVV10", "starting_structure": "a measured one from the Crystallography Open Database"}, "values": {"sites": {"C1": {"Vzz_1e21_V_per_m2": 4.74, "asymmetry": 0.23}, "C2": {"Vzz_1e21_V_per_m2": 3.78, "asymmetry": 0.42}, "C3": {"Vzz_1e21_V_per_m2": 3.11, "asymmetry": 0.09}, "C4": {"Vzz_1e21_V_per_m2": 2.73, "asymmetry": 0.54}, "C5": {"Vzz_1e21_V_per_m2": 2.65, "asymmetry": 0.68}, "C6": {"Vzz_1e21_V_per_m2": 3.66, "asymmetry": 0.15}, "C7": {"Vzz_1e21_V_per_m2": 4.04, "asymmetry": 0.21}, "C8": {"Vzz_1e21_V_per_m2": 3.63, "asymmetry": 0.43}, "C9": {"Vzz_1e21_V_per_m2": 4.08, "asymmetry": 0.21}, "C10": {"Vzz_1e21_V_per_m2": 4.13, "asymmetry": 0.26}, "C11": {"Vzz_1e21_V_per_m2": 2.64, "asymmetry": 0.65}, "C12": {"Vzz_1e21_V_per_m2": 3.79, "asymmetry": 0.34}, "H1": {"Vzz_1e21_V_per_m2": 2.8, "asymmetry": 0.05, "isotope": "2H", "quadrupole_coupling_size_MHz": 0.194, "highest_NQR_line_MHz": 0.148}, "H2": {"Vzz_1e21_V_per_m2": 2.75, "asymmetry": 0.05, "isotope": "2H", "quadrupole_coupling_size_MHz": 0.19, "highest_NQR_line_MHz": 0.145}, "H3": {"Vzz_1e21_V_per_m2": 2.68, "asymmetry": 0.08, "isotope": "2H", "quadrupole_coupling_size_MHz": 0.185, "highest_NQR_line_MHz": 0.143}, "H4": {"Vzz_1e21_V_per_m2": 2.14, "asymmetry": 0.05, "isotope": "2H", "quadrupole_coupling_size_MHz": 0.148, "highest_NQR_line_MHz": 0.113}, "H5": {"Vzz_1e21_V_per_m2": 2.73, "asymmetry": 0.07, "isotope": "2H", "quadrupole_coupling_size_MHz": 0.188, "highest_NQR_line_MHz": 0.145}, "H6": {"Vzz_1e21_V_per_m2": 2.59, "asymmetry": 0.08, "isotope": "2H", "quadrupole_coupling_size_MHz": 0.179, "highest_NQR_line_MHz": 0.138}, "H7": {"Vzz_1e21_V_per_m2": 2.51, "asymmetry": 0.07, "isotope": "2H", "quadrupole_coupling_size_MHz": 0.173, "highest_NQR_line_MHz": 0.133}, "H8": {"Vzz_1e21_V_per_m2": 2.73, "asymmetry": 0.07, "isotope": "2H", "quadrupole_coupling_size_MHz": 0.189, "highest_NQR_line_MHz": 0.145}, "H9": {"Vzz_1e21_V_per_m2": 2.85, "asymmetry": 0.01, "isotope": "2H", "quadrupole_coupling_size_MHz": 0.197, "highest_NQR_line_MHz": 0.148}, "H10": {"Vzz_1e21_V_per_m2": 2.64, "asymmetry": 0.05, "isotope": "2H", "quadrupole_coupling_size_MHz": 0.182, "highest_NQR_line_MHz": 0.139}, "H11": {"Vzz_1e21_V_per_m2": 2.53, "asymmetry": 0.06, "isotope": "2H", "quadrupole_coupling_size_MHz": 0.175, "highest_NQR_line_MHz": 0.134}, "H12": {"Vzz_1e21_V_per_m2": 2.67, "asymmetry": 0.08, "isotope": "2H", "quadrupole_coupling_size_MHz": 0.185, "highest_NQR_line_MHz": 0.142}, "H13": {"Vzz_1e21_V_per_m2": 2.79, "asymmetry": 0.01, "isotope": "2H", "quadrupole_coupling_size_MHz": 0.192, "highest_NQR_line_MHz": 0.145}, "H14": {"Vzz_1e21_V_per_m2": 2.62, "asymmetry": 0.07, "isotope": "2H", "quadrupole_coupling_size_MHz": 0.181, "highest_NQR_line_MHz": 0.139}, "H15": {"Vzz_1e21_V_per_m2": 2.74, "asymmetry": 0.06, "isotope": "2H", "quadrupole_coupling_size_MHz": 0.189, "highest_NQR_line_MHz": 0.145}, "O1": {"Vzz_1e21_V_per_m2": -16.4, "asymmetry": 0.28, "isotope": "17O", "quadrupole_coupling_size_MHz": 10.2, "highest_NQR_line_MHz": 3.01}, "O2": {"Vzz_1e21_V_per_m2": -22.0, "asymmetry": 0.76, "isotope": "17O", "quadrupole_coupling_size_MHz": 13.6, "highest_NQR_line_MHz": 3.75}, "O3": {"Vzz_1e21_V_per_m2": -22.8, "asymmetry": 0.65, "isotope": "17O", "quadrupole_coupling_size_MHz": 14.1, "highest_NQR_line_MHz": 3.95}, "O4": {"Vzz_1e21_V_per_m2": -21.8, "asymmetry": 0.74, "isotope": "17O", "quadrupole_coupling_size_MHz": 13.5, "highest_NQR_line_MHz": 3.72}, "O5": {"Vzz_1e21_V_per_m2": -21.8, "asymmetry": 0.73, "isotope": "17O", "quadrupole_coupling_size_MHz": 13.5, "highest_NQR_line_MHz": 3.73}, "O6": {"Vzz_1e21_V_per_m2": -19.0, "asymmetry": 0.85, "isotope": "17O", "quadrupole_coupling_size_MHz": 11.8, "highest_NQR_line_MHz": 3.2}, "O7": {"Vzz_1e21_V_per_m2": -21.6, "asymmetry": 0.76, "isotope": "17O", "quadrupole_coupling_size_MHz": 13.4, "highest_NQR_line_MHz": 3.68}, "O8": {"Vzz_1e21_V_per_m2": -21.5, "asymmetry": 0.78, "isotope": "17O", "quadrupole_coupling_size_MHz": 13.3, "highest_NQR_line_MHz": 3.66}, "N1": {"Vzz_1e21_V_per_m2": -2.02, "asymmetry": 0.34, "isotope": "14N", "quadrupole_coupling_size_MHz": 0.999, "highest_NQR_line_MHz": 0.834}, "N2": {"Vzz_1e21_V_per_m2": -2.83, "asymmetry": 0.28, "isotope": "14N", "quadrupole_coupling_size_MHz": 1.4, "highest_NQR_line_MHz": 1.15}, "N3": {"Vzz_1e21_V_per_m2": -1.97, "asymmetry": 0.31, "isotope": "14N", "quadrupole_coupling_size_MHz": 0.972, "highest_NQR_line_MHz": 0.804}, "N4": {"Vzz_1e21_V_per_m2": -2.1, "asymmetry": 0.44, "isotope": "14N", "quadrupole_coupling_size_MHz": 1.04, "highest_NQR_line_MHz": 0.89}, "Cl": {"Vzz_1e21_V_per_m2": 34.9, "asymmetry": 0.03, "Vzz_axis": "towards a neighbouring C", "isotope": "35Cl", "quadrupole_coupling_size_MHz": 68.9, "highest_NQR_line_MHz": 34.4}}}, "ground_state": {"method": "r²SCAN+rVV10", "program": "dft", "energy_above_hull_meV_per_atom": 480, "magnetic_order": "none"}, "notes_on_the_results": {"notes": ["By Löwdin's projections, Cl's p orbital along the axis of Vzz holds 1.30 electrons, and the two across it 1.96 each on average. These counts move charge from anions to cations, so they compare only between sites with like neighbours, and to about 0.03 electron. In our tests such counts followed large changes of a gradient, but not always those of about 10%.", "Where the asymmetry is near 1, Vzz's sign and axis say little.", "The remaining notes are on the crystal's structure and ground state.", "Its volume ends 8% smaller than in the measured structure from which it began. The calculation leaves out thermal and zero-point expansion."]}, "run_times": {"this_property": ["r²SCAN+rVV10 single point with electric field gradients (80 atoms, 54 k-points): 36 s on 16 vCPUs (Intel Xeon).", "r²SCAN+rVV10 single point (80 atoms, 54 k-points): 67 s on 16 vCPUs (Intel Xeon).", "Together these used 27 vCPU-minutes."]}}